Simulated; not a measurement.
{"step": "HCOOH* → CHOH* + O*", "covered_by": "Cl*, 8 in the cell, or 7.2 a nm²", "face": "Mo(321)", "about": "Part of a network of reactions for the thermal atomic layer deposition of Mo on itself. The slab was cut from the crystal at rev-vdW-DF2's lattice (a = 3.149 Å), and is 8.2 Å thick, with its lowest 45% of atoms held. It has narrow (110) terraces, between close-packed steps. In rev-vdW-DF2's tests of this slab with Cl, CO and an adatom, a finer k-mesh than the energies' moved an energy of adsorption by up to 0.02 eV (0.9%), a wider cell (where the site was the same) by 0.010 eV (0.5%), and more held layers by 0.007 eV (0.4%), where the percentages are of those energies' mean size.", "method": "Plane-wave PAW DFT in our DFT code. rev-vdW-DF2 made the structures and vibrations, from starts that learned potentials proposed, and r²SCAN+rVV10, optB88-vdW and RPBE are single points on those structures. optB88-vdW is close kin to rev-vdW-DF2, so their agreement shows little. RPBE has no dispersion, so it binds large fragments too weakly, to the slab and to each other. A star marks what is adsorbed. Energies are electronic, with no zero-point energy unless they say so. PET-MAD ran with D3 dispersion. The slab is Mo66, with its lowest 30 atoms held, in a cell of 1.11 nm² by 25 Å, with a dipole correction. Its k-mesh is 2×2 shifted for structures and 3×3 for energies, which are extrapolated from a Gaussian smearing of 0.2 eV. Each energy had a search for lower electronic states. rev-vdW-DF2's also tested for a magnet, and the other methods have spin only where it found one. In a bond or a structure the slab's atoms are marked (s) and the layer's (l), and z is from the slab's highest atom under the layer alone. Atoms count as bonded within 1.22 times the sum of their covalent radii plus 0.1 Å, and hollows of different stacking aren't told apart. Wavenumbers are with the slab held still, so by the reduced mass the stretch of a bond to one of its atoms is too low, by up to about half where that atom is much the lighter. The layer is held still too, so the stretch of a heavy atom's bond to one of its light atoms can be several times too low. The layer's copies are spectators, and whatever the equation names is added to them. Every structure has that same count, which stay whole on the slab but are arranged anew, and its energy is taken against the layer alone, as its own search arranged it, which needn't be the lowest way. What is added can squeeze the spectators into the rest of a small cell, which can cost more than on a wide face at this coverage. Only a metal atom that is added, bare or in a complex, may bond to spectators, and not if one of its ligands is their like. Any other bond to one counts as another species, and so as another step. Whether such a layer would form, or last at a process's temperature, isn't tested here. Each reactant and product is at its lowest found, in a cell of its own with the whole layer.", "the_layer_alone_in_rev-vdW-DF2": {"copies_by_their_bonds": {"Cl to 2 Mo": 5, "Cl to 3 Mo": 3}}, "search": "The learned potential PET-MAD began 18 scans and 40 guesses with the bonds half made, tried tops in 64 further arrangements of the spectators, and refined the lowest. DFT tried 3 of its lowest paths, and a lower one may exist. Moves between sites, of the spectators too, are taken to be faster than the step.", "known_errors": ["Against 15 barriers of small molecules on Ru, Rh, Ir and NiAl, derived from measurements (three are those of functionals that match molecular beams, one of them RPBE), the mean absolute error was 0.41 eV (46% of the mean size) in rev-vdW-DF2, 0.50 (55%) in r²SCAN+rVV10, 0.35 (39%) in optB88-vdW and 0.16 (18%) in RPBE. On average rev-vdW-DF2 put the 7 from the gas 0.56 eV (77%) too low, the 5 splittings on the surface 0.29 eV (31%) too low and the 3 recombinations 0.28 eV (22%) too high. In rev-vdW-DF2, 29 differences between them of over 0.2 eV (0.87 on average) were 58% off, and 86% had the right sign. So rev-vdW-DF2 missed our pass mark (0.2 eV and 25%, with differences under 50% off and 85% right in sign). RPBE met it. Trends between faces are barely tested. No measured case had a halogen, a precursor or a large ligand, or was on Mo or a silicide.", "That check is of clean faces. Among spectators only two values were checked, water's binding among O on Ru and CO's barrier to burning among O on Rh (with 0.44 of a layer, against the measured 0.5), and the mean absolute error was 0.18 eV (20% of the mean size) in rev-vdW-DF2, 0.33 (37%) in r²SCAN+rVV10, 0.18 (21%) in optB88-vdW and 0.27 (30%) in RPBE. These are too few for a pass.", "A lower arrangement may exist. A fragment that is no step's reactant has seldom had such a start.", "Of 161 random states and tops on covered faces, a search twice as long from another seed found one lower by over 0.1 eV for 29 (18%), by 1.12 eV at most, and only a higher one for 25. It found one for 1 of the 2 that had none.", "In 14 random cases with no spin in the narrower cells, VASP's r²SCAN+rVV10 gave the saddles' heights over their two ends within 0.008 eV of this program's on average (1.0% of their mean size), and 0.04 eV at worst."], "outcome": "The top is a saddle that was converged on DFT's forces, with a negative curvature along its mode. DFT relaxations from its two sides gave the structures before and after it. Those could stop at 0.05 eV/Å, so either may be a shelf and no true minimum.", "top_above_the_reactants_eV": {"covered": {"rev-vdW-DF2": 0.32, "r²SCAN+rVV10": 0.39, "optB88-vdW": 0.31, "RPBE": 0.41, "range": "0.10 eV, 28% of their mean size (0.08 eV without RPBE)"}, "clean": {"rev-vdW-DF2": 0.4, "r²SCAN+rVV10": 0.44, "optB88-vdW": 0.39, "RPBE": 0.89}}, "top_above_the_free_molecule_eV": {"covered": {"rev-vdW-DF2": -0.73, "r²SCAN+rVV10": -0.99, "optB88-vdW": -0.7, "RPBE": 0.76, "range": "1.75 eV, 220% of their mean size (0.29 eV without RPBE)", "signs": "differ, but only by RPBE's"}, "clean": {"rev-vdW-DF2": -1.36, "r²SCAN+rVV10": -1.6, "optB88-vdW": -1.37, "RPBE": -0.18}}, "top_above_the_products_eV": {"covered": {"rev-vdW-DF2": 1.3, "r²SCAN+rVV10": 1.39, "optB88-vdW": 1.29, "RPBE": 1.45, "range": "0.16 eV, 12% of their mean size (0.10 eV without RPBE)"}, "clean": {"rev-vdW-DF2": 1.51, "r²SCAN+rVV10": 1.57, "optB88-vdW": 1.49, "RPBE": 1.65}}, "reaction_energy_eV": {"covered": {"rev-vdW-DF2": -0.98, "r²SCAN+rVV10": -1.0, "optB88-vdW": -0.98, "RPBE": -1.04, "range": "0.06 eV, 6% of their mean size (0.02 eV without RPBE)", "signs": "agree"}, "clean": {"rev-vdW-DF2": -1.11, "r²SCAN+rVV10": -1.12, "optB88-vdW": -1.1, "RPBE": -0.76}}, "rise_of_the_top_from_the_clean_face_eV": {"rev-vdW-DF2": 0.64, "r²SCAN+rVV10": 0.61, "optB88-vdW": 0.67, "RPBE": 0.93, "range": "0.32 eV, 45% of their mean size (0.06 eV without RPBE)", "signs": "agree"}, "rates": {"about": "By transition-state theory, at kT/h over the highest in free energy of the top and the two sides, with no tunnelling, diffusion or count of equivalent paths. Where two fragments meet, a constant is per site, and is to be multiplied by both coverages. The adsorbate's atoms vibrate harmonically on a rigid slab, with imaginary modes and those under 50 cm⁻¹ raised to that, which understates the entropy of what is loosely bound. They leave out the layer's own vibrations and the entropy of its arrangements.", "°C": [200, 300, 400], "forward": {"rev-vdW-DF2_zero_point_change_to_the_top_eV": -0.04, "rev-vdW-DF2_prefactor_over_the_top_at_300_°C_per_s": "8.2e+12", "log10_rate_constant_per_s": {"rev-vdW-DF2": [9.9, 10.5, 10.9], "r²SCAN+rVV10": [9.1, 9.8, 10.3], "optB88-vdW": [10.0, 10.5, 10.9], "RPBE": [8.9, 9.6, 10.2], "range": [1.1, 0.9, 0.7], "range_without_RPBE": [0.9, 0.7, 0.6]}}, "backward": {"rev-vdW-DF2_zero_point_change_to_the_top_eV": 0.01, "rev-vdW-DF2_prefactor_over_the_top_at_300_°C_per_s": "4.6e+12", "log10_rate_constant_per_s": {"rev-vdW-DF2": [-1.2, 1.2, 2.9], "r²SCAN+rVV10": [-2.2, 0.4, 2.2], "optB88-vdW": [-1.2, 1.2, 2.9], "RPBE": [-2.8, -0.1, 1.8], "range": [1.6, 1.3, 1.1], "range_without_RPBE": [1.0, 0.8, 0.7]}}, "from_the_gas": {"about": "Of an ideal gas that is trapped at every collision, and then either leaves or takes this step, on 15 sites a nm². It assumes a free way to where the path begins, which may be a ready hole in the layer, so the real chance may be orders of magnitude lower.", "collisions_per_site_and_s_at_10_Pa": [12000.0, 11000.0, 10000.0], "log10_chance_per_collision_if_the_way_in_is_free": {"rev-vdW-DF2": [0.0, 0.0, -0.1], "r²SCAN+rVV10": [0.0, 0.0, 0.0], "optB88-vdW": [0.0, 0.0, -0.2], "RPBE": [-13.1, -11.6, -10.6], "range": [13.1, 11.6, 10.6], "range_without_RPBE": [0.0, 0.0, 0.2]}}}, "in_rev-vdW-DF2": {"apart": {"HCOOH*": "O to 3 Mo; C to 3 Mo; O to 1 Mo", "CHOH*": "C to 3 Mo; O to 1 Mo", "O*": "O to 3 Mo"}, "along_the_path": {"before": {"eV_against_the_top_on_the_structures_mesh": -0.28, "parting_O1–C2_Å": 1.43, "bonded": "O to 3 Mo; C to 2 Mo; O to 1 Mo"}, "top": {"eV_against_the_top_on_the_structures_mesh": 0.0, "parting_O1–C2_Å": 1.86, "bonded": "O to 3 Mo; C to 1 Mo; O to 1 Mo"}, "after": {"eV_against_the_top_on_the_structures_mesh": -0.32, "parting_O1–C2_Å": 2.44, "bonded": "O to 3 Mo; C to 1 Mo; O to 1 Mo"}}, "at_the_top": {"bonds_to_the_slab_Å": {"O1–Mo(s)": [2.04, 2.11, 2.12], "C2–Mo(s)": [2.19], "O4–Mo(s)": [2.27]}, "own_bonds_Å": {"C2–H3": 1.1, "C2–O4": 1.39, "O4–H5": 0.99}, "bader_charge_e": -1.14, "bader_charges_e": {"O1": -1.01, "C2": 0.32, "H3": 0.09, "O4": -1.13, "H5": 0.59}, "work_function_eV": {"the_layer_alone": 5.08, "with_it": 4.88}, "wavenumbers_cm-1": "422i 163 250 307 340 383 409 522 574 979 1017 1136 1264 2950 3293", "to_the_nearest_spectators_Å": ["H5–Cl(l) 2.38", "O1–Cl(l) 3.08", "O4–Cl(l) 3.19"], "structure_Å": "O1 0.00 0.00 0.41; C2 0.97 1.55 0.75; H3 0.30 1.75 1.60; O4 2.16 0.95 1.14; H5 2.04 0.11 1.66; Mo(s) 0.13 0.58 -1.63; Mo(s) -1.95 -0.16 -0.14; Mo(s) 0.38 -1.99 -0.18; Mo(s) 1.10 2.99 -0.88; Mo(s) 3.12 1.09 -0.91; Cl(l) 1.73 -2.24 1.90; Cl(l) -2.50 0.86 1.98; Cl(l) 4.79 2.54 2.00"}}, "notes": ["In RPBE the reactant lies above the free molecule at this structure, so barriers and rates from that state mean little there."], "doubts": ["The barrier to getting through the layer from the gas has no estimate here, and may be what limits this step."], "run_times": ["a search for a fragment's layers with the learned potential PET-MAD (84 atoms): 1,745 s on 16 vCPUs (AMD EPYC).", "anneals by molecular dynamics, and relaxations with a learned potential, and not DFT (74 atoms): 164 s on one shared H100.", "relaxations with a learned potential, and not DFT (74 atoms): 1 s on one shared H100.", "rev-vdW-DF2 relaxation of a slab in our DFT code, 5 runs (74 atoms): 88 to 214 s each on 16 vCPUs (AMD EPYC, Intel Xeon).", "rev-vdW-DF2 single point on a slab in our DFT code, with a search for lower electronic states, 3 runs (74 to 79 atoms): 23 to 679 s each on 16 vCPUs (AMD EPYC, Intel Xeon).", "a search for a fragment's poses with the learned potential PET-MAD (71 atoms): 361 s on 16 vCPUs (Intel Xeon).", "a search for a step's saddles with the learned potential PET-MAD, 2 runs (71 to 79 atoms): 715 to 855 s each on 16 vCPUs (AMD EPYC, Intel Xeon).", "a search for a fragment's poses among spectators with the learned potential PET-MAD (79 atoms): 472 s on 16 vCPUs (AMD EPYC).", "rev-vdW-DF2 search for a saddle and its ends in our DFT code, with the learned potential PET-MAD choosing the steps (79 atoms): 1,016 s on 16 vCPUs (Intel Xeon).", "r²SCAN+rVV10 single point on a slab in our DFT code, with a search for lower electronic states, 2 runs (74 to 79 atoms): 172 to 201 s each on 16 vCPUs (AMD EPYC).", "optB88-vdW single point on a slab in our DFT code, with a search for lower electronic states, 2 runs (74 to 79 atoms): 78 to 107 s each on 16 vCPUs (AMD EPYC, Intel Xeon).", "RPBE single point on a slab in our DFT code, with a search for lower electronic states, 2 runs (74 to 79 atoms): 65 to 76 s each on 16 vCPUs (AMD EPYC, Intel Xeon).", "rev-vdW-DF2 force constants of an adsorbate by finite differences in our DFT code (79 atoms): 411 s on 16 vCPUs (AMD EPYC)."]}